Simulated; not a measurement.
{"formula": "CoIr2", "space_group": "Immm", "property": "plasma frequency and Fermi velocity", "method": {"name": "r²SCAN", "program": "The DFT code and BoltzTraP2 26.3.1", "known_error": "In our tests on 28 metals, its plasma frequencies missed the measured ones by 13% in the median and were mostly too high, most of all in the magnets Fe and FeSn, at 1.7 and 2.6 times the measured."}, "notes": ["BoltzTraP2 interpolated the bands from 5617 irreducible k-points. The sums over the Fermi surface are at 300 K, without spin–orbit coupling. The plasma frequency is Drude's, unscreened. All electrons are taken to have one mean free path λ, which isn't calculated. Correlations that make electrons heavier are left out.", "These are the figures of the magnetic order that is given, and can change much with that order.", "The remaining notes are on the crystal's structure and ground state.", "r²SCAN puts the magnetic metals Cr, Fe and Co too low in energy beside many of their compounds, so one that has been made can seem unstable, most of all where that element is among its competing phases.", "r²SCAN can give a metal moments that are too large, or that the real one lacks, and can choose the wrong order."], "caution": "The crystal's structure or ground state is in some doubt; see the notes after the results.", "values": {"plasma_frequency_eV": 6.6, "rms_fermi_velocity_1e5_m_per_s": 4.4, "resistivity_times_mean_free_path_1e-16_ohm_m2": 5.47, "lowest_plasma_frequency_eV": 5.88, "highest_plasma_frequency_eV": 7.37, "resistivity_times_mean_free_path_along_best_axis_1e-16_ohm_m2": 4.57, "resistivity_times_mean_free_path_along_worst_axis_1e-16_ohm_m2": 6.55, "spin_polarisation_of_current_percent": -16}, "structure": {"cell": {"a": 2.68, "b": 3.721, "c": 7.92}, "sites": [["Co", "2a", 0, 0, 0], ["Ir", "4i", 0, 0, 0.3352]], "relaxed_in": "r²SCAN", "starting_structure": "a calculated one from the Alexandria database"}, "ground_state": {"method": "r²SCAN", "program": "dft", "energy_above_hull_meV_per_atom": 47, "magnetic_order": "ferromagnetic", "kind_of_order_is_decided_in_this_method": false}, "notes_on_the_results": {"notes": ["The plasma frequency is 7.37 eV along a, 6.48 along b and 5.88 along c, with a root mean square of 6.60.", "The resistivity times λ is 4.57 × 10⁻¹⁶ Ω m² along a, 5.65 along b and 6.55 along c, with a harmonic mean of 5.47.", "The mean plasma frequency is 4.29 eV for the majority spin and 5.02 eV for the minority spin, which add in squares. In these sums the two spins have 0.58 and 0.56 states per eV and atom, with root-mean-square velocities of 4.01 and 4.76 × 10⁵ m/s. With one relaxation time, the current's spin polarisation is 16%, in favour of the minority spin.", "The remaining notes are on the crystal's structure and ground state.", "The magnetic order is undecided, since the lowest states are too close to rank with confidence."]}, "run_times": {"this_property": ["r²SCAN single point with band energies, 13 runs (3 atoms, 5,184 k-points, spin-polarised): from 11 s (bands at 308 k-points) to 17 s (bands at 936 k-points) on 16 vCPUs (AMD EPYC), summing to 3.1 min.", "BoltzTraP2, band interpolation and Boltzmann transport, 3 runs (3 atoms, 12 bands): from 20 s (308 irreducible k-points) to 43 s (2,044 irreducible k-points) on 4 vCPUs (Intel Xeon), summing to 85 s.", "BoltzTraP2, band interpolation and Boltzmann transport (3 atoms, 12 bands, 5,617 irreducible k-points): 2.5 min on 32 vCPUs (Intel Xeon).", "Together these used 2.3 vCPU-hours."]}}